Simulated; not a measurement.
{"formula": "Ru2FeAl", "space_group": "Fm-3m", "property": "surface energy and work function", "of": {"face": "(1 0 0)", "terminations": ["2 Ru, with FeAl at 1.48 Å beneath it as cut", "FeAl, with 2 Ru at 1.48 Å beneath it as cut"]}, "method": {"name": "r²SCAN on a slab", "program": "dft", "known_error": "In our r²SCAN tests on four faces of Fe and Ni, work functions were 0.25 to 1.0 eV too low, and Fe's mean surface energy matched measurement; other magnets' are untested."}, "notes": ["The slab was started in the crystal's magnetic order, and no other was tried at the face.", "The surface stress is rough: in our test on one face of a metal, it went from 0.8 to 1.9 N/m with the mesh and the thickness.", "The moments are sizes, for each element's outermost atoms, however deep those lie. Each is within a sphere whose radius is about 0.4 of its atom's shortest bond, so a change in that bond at the face changes the value by that alone.", "The cut breaks 22.7 Ru–Al (2.57 to 2.58 Å), 22.7 Ru–Fe (2.57 Å), 11.3 Fe–Al (2.97 Å) and 11.3 Ru–Ru (2.97 Å) bonds per nm², for the two new faces together.", "The slab's two sides differ, so its energy and stress are their means, and any pair of numbers is in the order of the terminations.", "The slab is bare and stoichiometric. A learned potential (PET-OMat) chose its cut and starting positions, from which r²SCAN relaxed it, with its middle held. A reconstruction may have been missed, and no other thickness was tried.", "The remaining notes are on the crystal's structure and ground state.", "r²SCAN can give a metal moments that are too large, or that the real one lacks, and can choose the wrong order."], "values": {"mean_surface_energy_J_per_m2": 2.94, "work_function_eV": [4.28, 3.33], "mean_tensile_surface_stress_averaged_over_directions_N_per_m": 1.0, "outer_atoms_move_out_from_slab_middle_A": [{"Ru": -0.08}, {"Fe": -0.1, "Al": -0.1}], "moment_within_spheres_of_topmost_atoms_μB": [{"Fe": 3.07}, {"Fe": 3.34}], "their_moment_within_spheres_in_the_crystal_μB": [{"Fe": 3.11}, {"Fe": 3.11}]}, "structure": {"cell": {"a": 5.939}, "sites": [["Ru", "8c", 0.25, 0.25, 0.25], ["Fe", "4a", 0, 0, 0], ["Al", "4b", 0.5, 0.5, 0.5]], "relaxed_in": "r²SCAN", "starting_structure": "a calculated one from the Alexandria database", "slab": {"atoms": 32, "thickness_A": 11.9, "surface_cell": {"a": 4.2, "b": 8.41, "gamma": 90.0}}}, "ground_state": {"method": "r²SCAN", "program": "dft", "energy_above_hull_meV_per_atom": 0, "magnetic_order": "antiferromagnetic"}, "run_times": {"this_property": ["The learned potential PET-OMat, first guess at the structure, which DFT may not use (8 atoms): 11 s on 4 vCPUs (Intel Xeon).", "The learned potential PET-OMat, screening and relaxations of candidate slabs, 3 runs (at most 96 atoms): from 26 s (1 face) to 82 s (7 faces) on 16 vCPUs, summing to 2.2 min.", "r²SCAN relaxation in a fixed cell, 5 runs (spin-polarised, cell with vacuum): from 20 s (16 atoms, 81 k-points, 5 steps) to 2.4 min (32 atoms, 45 k-points, 5 steps) on 16 vCPUs (AMD EPYC), summing to 7.1 min.", "r²SCAN single point, 9 runs (spin-polarised): from 17 s (8 atoms, 1,690 k-points) to 2.4 min (32 atoms, 104 k-points, cell with vacuum) on 16 vCPUs, summing to 10 min.", "Together these used 5.2 vCPU-hours.", "These runs were for 5 cuts of its faces together."]}}